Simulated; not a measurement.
{"subject": "Diffusion of Al in place of Si, with one Si vacancy, along the coincidence interface of Si-terminated CoSi2(111) with Ta-terminated WC-type TaN(0001)", "series": ["Vacancies, alone or with a guest, diffusing along the coincidence interface of Si-terminated CoSi2(111) with Ta-terminated WC-type TaN(0001), in which the moving element changes", "Diffusion of Al in place of Si, with one Si vacancy, along interfaces of CoSi2 (fluorite), in which the liner or cap changes"], "method": "Plane-wave PAW r²SCAN, at a cutoff of 510 eV, with no spin–orbit coupling, zero-point energy, tunnelling or entropy. The periodic cell has 189 sites and one defect, 9.9 Å from its images. Its size is fixed, as are the atoms at its second interface, 15.5 Å away through the CoSi2 and 11.0 Å on the other side. The perfect crystal's cell has 96 sites, and meshes that are about as dense. A learned potential proposed the defect's forms and the hops between them, some of several atoms at once, from 4.5 Å into the CoSi2, where heights are negative, to 1.0 Å beyond the interface. The guest wasn't tried on the sites of the TaN or inside that, where it may lie lower. An optimiser of ours then relaxed on r²SCAN's forces the forms that might be lowest, and the forms and saddles of the lowest routes, aiming at 0.03 eV/Å, on 4 k-points and with a Gaussian smearing of 0.25 eV. Those runs had no spin. It passed by those of the host's hops that the potential, corrected by the case's DFT results, put about 0.3 eV or more under their route's top. Hops in which atoms pass from site to site in a ring round the cell, or that take an antisite about half its width from the rest of the defect, were left out. Each relaxed hop was traced from end to end, in steps that move no atom by more than about 1 Å, so a short one may have no points but its ends and its top. No frequencies were calculated. Each energy is a single point on 24 k-points, with a search for lower electronic states, extrapolated from a smearing of 0.15 eV. There the program solves a few k-points and interpolates to the rest, and the search's trials take a coarser mesh. The other methods are such single points on r²SCAN's deciding structures, on 24 k-points, scaled to their own volume of CoSi2: PBEsol (480 eV, lengths × 0.9993) and RPBE (480 eV, lengths × 1.0144). Lengths, charges and moments are r²SCAN's. A route is a chain of hops that carries Al on without end, at least partly along the named direction, and its migration barrier is its highest point over that defect's lowest form. A guest and its vacancy or extra atom travel together, within about half the cell's width, so routes on which they part are left out. The perfect crystal's search was also given the hops of a route that a separate search of ours had found. Of the host's atoms only Si was sent from site to site, so forms and routes with antisites weren't sought, though any that turned up count. They could raise or lower the barrier. Each migration barrier counts from the lowest state in its own cell, so where the interface binds the mover it can have a higher one than the crystal and still carry more.", "known_errors": "In random cases without a gap, a second search, twice as hard and on another potential, changed the easiest direction's value by 0.03 eV on average (2% of the mean value), and by over 0.1 eV in 4 of 32, and the other direction's by 0.02 eV on average (1% of the mean value), and by over 0.1 eV in 3 of 32. In tests, mostly of metals' grain boundaries, a new search in a cell of about twice the area changed the easiest direction's value by 0.15 eV on average (8% of the mean value), and by over 0.1 eV in 7 of 12, and the other direction's by 0.13 eV on average (6% of the mean value), and by over 0.1 eV in 3 of 11. One ordered boundary or interface at 0 K isn't a real one, which is more disordered and has many routes. ", "lab_check": "This sort missed its lab check, of activation energies along wires' interfaces. Differences between liners or caps were off by 0.39 eV, or 128% of their measured size. Real liners and caps are often amorphous, and ours are crystals.", "clean_interface": {"method": "r²SCAN", "surface_cells_of_wire_and_partner": [7, 12], "angle_between_their_shortest_lattice_vectors_deg": 10.9, "wire_strain_percent": 0, "partner_principal_strains_percent": [-2.2, -2.2], "wire_thickness_A": 15.5, "partner_thickness_A": 11.0, "wire_atoms_in_a_full_layer": 21, "wire_atoms_added_at_the_interface": 0, "wires_outer_layers": [{"atoms": 21, "spacing_from_the_partners_first_layer_A": 2.78}], "pairs_across_the_interface": {"Co-N": {"shortest_A": 3.96}, "Co-Ta": {"shortest_A": 2.75, "within_3.55_A": {"pairs_per_nm2": 21.0, "mean_A": 3.06}}, "Si-N": {"shortest_A": 3.57}, "Si-Ta": {"shortest_A": 2.42, "within_3.37_A": {"pairs_per_nm2": 25.7, "mean_A": 2.79}}}, "a_layer_of_the_wire": "It has 3 planes, over which its values are means. The outermost plane is 2.15 Å from the partner's first layer.", "work_of_separation_J_m2": 3.88, "work_of_parting_one_layer_within_the_wire_J_m2": 2.96, "found_by": "learned potentials' searches over translations and the number of the wire's formula units, with the lowest forms relaxed in r²SCAN. The orientation and termination were chosen, and the interface was kept sharp."}, "doubts": ["Some of these results are doubtful; see the notes after them."], "in_the_perfect_crystal": [{"defect": "Al in place of Si, with one Si vacancy", "searched": {"PET-MAD": {"starts": 109, "forms": 20, "paths": 55}, "r²SCAN": {"forms": 8, "paths": 6, "further_tops_looked_at": 2}}, "forms": [{"form": "A", "Al": {"neighbours_A": {"Co": [2.38, 2.38, 2.39, 2.45], "Si": [2.61, 2.61, 2.62, 2.69, 2.7, 2.7]}, "next_atom_beyond_those_A": 3.68, "Voronoi_volume_A3": 14.1, "from_the_nearest_Si_site_A": 0.1, "Bader_charge_e": 2.21}, "emptiest_Si_site_before_it_was_emptied": {"neighbours_A": {"Co": [2.3, 2.3, 2.3, 2.3], "Si": [2.66, 2.66, 2.66, 2.66, 2.66, 2.66]}, "next_atom_beyond_those_A": 3.76, "Voronoi_volume_A3": 13.5}, "nearest_atom_to_that_site_now_A": 2.05, "Al_to_that_A": 4.5, "over_the_lowest_form_eV": {"r²SCAN": 0.0}}, {"form": "B", "Al": {"neighbours_A": {"Co": [2.36, 2.36, 2.36, 2.37], "Si": [2.65, 2.65, 2.65, 2.65, 2.66]}, "next_atom_beyond_those_A": 3.71, "Voronoi_volume_A3": 14.7, "from_the_nearest_Si_site_A": 0.0, "Bader_charge_e": 2.09}, "emptiest_Si_site_before_it_was_emptied": {"neighbours_A": {"Co": [2.3, 2.3, 2.3, 2.3], "Si": [2.66, 2.66, 2.66, 2.66, 2.66, 2.66]}, "next_atom_beyond_those_A": 3.76, "Voronoi_volume_A3": 13.5}, "nearest_atom_to_that_site_now_A": 2.15, "Al_to_that_A": 2.66, "over_the_lowest_form_eV": {"r²SCAN": 0.29}}, {"form": "C", "Al": {"neighbours_A": {"Co": [2.37, 2.37, 2.37], "Si": [2.6, 2.61, 2.64, 2.7, 2.71, 2.72]}, "next_atom_beyond_those_A": 3.65, "Voronoi_volume_A3": 15.3, "from_the_nearest_Si_site_A": 0.1, "Bader_charge_e": 2.09}, "emptiest_Si_site_before_it_was_emptied": {"neighbours_A": {"Co": [2.3, 2.3, 2.3, 2.3], "Si": [2.66, 2.66, 2.66, 2.66, 2.66, 2.66]}, "next_atom_beyond_those_A": 3.76, "Voronoi_volume_A3": 13.5}, "nearest_atom_to_that_site_now_A": 2.11, "Al_to_that_A": 4.5, "host_atoms_well_off_their_sites": 1, "over_the_lowest_form_eV": {"r²SCAN": 0.63}}], "main_hops": [{"hop": 1, "between_forms": ["B", "B"], "atoms_that_move_A": [["Al", 2.66]], "Al_at_the_top": {"neighbours_A": {"Co": [2.18, 2.18]}, "next_atom_beyond_those_A": 2.99, "Voronoi_volume_A3": 16.8, "Bader_charge_e": 1.84}, "top_over_its_two_ends_eV": {"r²SCAN": [1.14, 1.14]}, "top_over_the_lowest_form_eV": {"r²SCAN": 1.43}}, {"hop": 2, "between_forms": ["B", "one that isn't listed"], "atoms_that_move_A": [["Co", 2.51]], "Co_at_the_top": {"neighbours_A": {"Si": [2.15, 2.16, 2.2]}, "next_atom_beyond_those_A": 2.69, "Voronoi_volume_A3": 14.3, "Bader_charge_e": -0.57, "moment_muB": 1.14}, "top_over_the_lowest_form_eV": {"r²SCAN": 1.73}}, {"hop": 3, "between_forms": ["A", "C"], "atoms_that_move_A": [["Co", 2.51]], "Co_at_the_top": {"neighbours_A": {"Si": [2.16, 2.16, 2.19]}, "next_atom_beyond_those_A": 2.72, "Voronoi_volume_A3": 14.9, "Bader_charge_e": -0.42, "moment_muB": 1.16}, "top_over_its_two_ends_eV": {"r²SCAN": [1.78, 1.15]}, "top_over_the_lowest_form_eV": {"r²SCAN": 1.78}}], "lowest_route_in_any_direction": {"hops_in_a_repeat": 26, "repeat_A": 3.76, "highest_hop": 3, "migration_barrier_eV": {"r²SCAN": 1.78, "PBEsol": 1.73, "RPBE": 1.62}}}], "at_the_interface": [{"defect": "Al in place of Si, with one Si vacancy", "searched": {"PET-MAD": {"starts": 677, "forms": 520, "paths": 625}, "r²SCAN": {"forms": 77, "paths": 26, "further_tops_looked_at": 37}}, "forms": [{"form": "A", "Al": {"height_A": -2.45, "neighbours_A": {"Co": [2.32, 2.33, 2.54, 2.56], "Si": [2.46, 2.55, 2.55, 2.6, 2.63, 2.73]}, "next_atom_beyond_those_A": 3.71, "Voronoi_volume_A3": 13.5, "from_the_nearest_Si_site_A": 0.09, "Bader_charge_e": 2.22}, "emptiest_Si_site_before_it_was_emptied": {"height_A": -1.19, "neighbours_A": {"Co": [2.15, 2.26, 2.28], "Si": [2.39, 2.52, 2.67], "Ta": [2.42]}, "next_atom_beyond_those_A": 3.28, "Voronoi_volume_A3": 13.6}, "nearest_atom_to_that_site_now_A": 1.82, "Al_to_that_A": 4.75, "over_the_lowest_form_eV": {"r²SCAN": 0.0}}, {"form": "B", "Al": {"height_A": -2.44, "neighbours_A": {"Co": [2.32, 2.33, 2.53, 2.54], "Si": [2.48, 2.52, 2.56, 2.57, 2.64, 2.76]}, "next_atom_beyond_those_A": 3.66, "Voronoi_volume_A3": 13.5, "from_the_nearest_Si_site_A": 0.26, "Bader_charge_e": 2.22}, "emptiest_Si_site_before_it_was_emptied": {"height_A": -1.19, "neighbours_A": {"Co": [2.15, 2.26, 2.28], "Si": [2.39, 2.52, 2.67], "Ta": [2.42]}, "next_atom_beyond_those_A": 3.28, "Voronoi_volume_A3": 13.6}, "nearest_atom_to_that_site_now_A": 1.67, "Al_to_that_A": 4.15, "over_the_lowest_form_eV": {"r²SCAN": 0.02}}, {"form": "C", "Al": {"height_A": -2.45, "neighbours_A": {"Co": [2.33, 2.33, 2.52, 2.52], "Si": [2.47, 2.54, 2.57, 2.59, 2.65, 2.69]}, "next_atom_beyond_those_A": 3.65, "Voronoi_volume_A3": 13.4, "from_the_nearest_Si_site_A": 0.16, "Bader_charge_e": 2.23}, "emptiest_Si_site_before_it_was_emptied": {"height_A": -1.19, "neighbours_A": {"Co": [2.15, 2.26, 2.28], "Si": [2.39, 2.52, 2.67], "Ta": [2.42]}, "next_atom_beyond_those_A": 3.28, "Voronoi_volume_A3": 13.6}, "nearest_atom_to_that_site_now_A": 1.72, "Al_to_that_A": 4.56, "over_the_lowest_form_eV": {"r²SCAN": 0.04}}, {"form": "D", "Al": {"height_A": -2.45, "neighbours_A": {"Co": [2.31, 2.42, 2.44, 2.47], "Si": [2.49, 2.54, 2.56, 2.57, 2.61, 2.64]}, "next_atom_beyond_those_A": 3.31, "Voronoi_volume_A3": 13.0, "from_the_nearest_Si_site_A": 0.15, "Bader_charge_e": 2.24}, "emptiest_Si_site_before_it_was_emptied": {"height_A": -1.19, "neighbours_A": {"Co": [2.15, 2.26, 2.28], "Si": [2.39, 2.52, 2.67], "Ta": [2.42]}, "next_atom_beyond_those_A": 3.28, "Voronoi_volume_A3": 13.6}, "nearest_atom_to_that_site_now_A": 1.54, "Al_to_that_A": 5.62, "host_atoms_well_off_their_sites": 1, "over_the_lowest_form_eV": {"r²SCAN": 0.6}}, {"form": "E", "Al": {"height_A": -3.84, "neighbours_A": {"Co": [2.37, 2.43, 2.44, 2.49], "Si": [2.57, 2.62, 2.65, 2.67, 2.81]}, "next_atom_beyond_those_A": 3.4, "Voronoi_volume_A3": 15.5, "from_the_nearest_Si_site_A": 0.23, "Bader_charge_e": 2.07}, "emptiest_Si_site_before_it_was_emptied": {"height_A": -2.49, "neighbours_A": {"Co": [2.25, 2.32, 2.33, 2.37], "Si": [2.52, 2.59, 2.6, 2.64, 2.69, 2.71]}, "next_atom_beyond_those_A": 3.62, "Voronoi_volume_A3": 13.1}, "nearest_atom_to_that_site_now_A": 2.01, "Al_to_that_A": 2.46, "over_the_lowest_form_eV": {"r²SCAN": 1.56}}, {"form": "F", "Al": {"height_A": -2.47, "neighbours_A": {"Co": [2.35, 2.45, 2.48, 2.51], "Si": [2.56, 2.56, 2.62, 2.64, 2.66]}, "next_atom_beyond_those_A": 3.34, "Voronoi_volume_A3": 15.2, "from_the_nearest_Si_site_A": 0.21, "Bader_charge_e": 2.12}, "emptiest_Si_site_before_it_was_emptied": {"height_A": -3.95, "neighbours_A": {"Co": [2.29, 2.3, 2.3, 2.45], "Si": [2.6, 2.62, 2.64, 2.65, 2.68, 2.7]}, "next_atom_beyond_those_A": 3.55, "Voronoi_volume_A3": 13.6}, "nearest_atom_to_that_site_now_A": 2.2, "Al_to_that_A": 2.46, "over_the_lowest_form_eV": {"r²SCAN": 1.6}}, {"form": "G", "Al": {"height_A": -2.48, "neighbours_A": {"Co": [2.33, 2.34, 2.56, 2.56], "Si": [2.52, 2.62, 2.64, 2.69, 2.69]}, "next_atom_beyond_those_A": 3.53, "Voronoi_volume_A3": 15.3, "from_the_nearest_Si_site_A": 0.23, "Bader_charge_e": 2.09}, "emptiest_Si_site_before_it_was_emptied": {"height_A": -3.93, "neighbours_A": {"Co": [2.3, 2.3, 2.3, 2.46], "Si": [2.59, 2.62, 2.63, 2.66, 2.7, 2.71]}, "next_atom_beyond_those_A": 3.5, "Voronoi_volume_A3": 13.6}, "nearest_atom_to_that_site_now_A": 2.1, "Al_to_that_A": 2.5, "over_the_lowest_form_eV": {"r²SCAN": 1.9}}], "main_hops": [{"hop": 1, "between_forms": ["E", "G"], "atoms_that_move_A": [["Al", 2.35]], "Al_at_the_top": {"height_A": -3.03, "neighbours_A": {"Co": [2.18, 2.22]}, "next_atom_beyond_those_A": 2.79, "Voronoi_volume_A3": 16.8, "Bader_charge_e": 1.92}, "top_over_its_two_ends_eV": {"r²SCAN": [0.92, 0.58]}, "top_over_the_lowest_form_eV": {"r²SCAN": 2.48}}, {"hop": 2, "between_forms": ["one that isn't listed", "one that isn't listed"], "atoms_that_move_A": [["Si", 2.62]], "Si_at_the_top": {"height_A": -2.93, "neighbours_A": {"Co": [2.12, 2.16]}, "next_atom_beyond_those_A": 2.7, "Voronoi_volume_A3": 16.6, "Bader_charge_e": 0.46}, "top_over_the_lowest_form_eV": {"r²SCAN": 2.6}}, {"hop": 3, "between_forms": ["one that isn't listed", "one that isn't listed"], "atoms_that_move_A": [["Si", 2.55]], "Si_at_the_top": {"height_A": -2.91, "neighbours_A": {"Co": [2.13, 2.23]}, "next_atom_beyond_those_A": 2.47, "Voronoi_volume_A3": 15.7, "Bader_charge_e": 0.43}, "top_over_the_lowest_form_eV": {"r²SCAN": 2.65}}, {"hop": 4, "between_forms": ["D", "F"], "atoms_that_move_A": [["Si", 2.45], ["Si", 1.56]], "Si_at_the_top": {"height_A": -3.0, "neighbours_A": {"Co": [2.07, 2.1]}, "next_atom_beyond_those_A": 2.79, "Voronoi_volume_A3": 16.4, "Bader_charge_e": 0.81}, "top_over_its_two_ends_eV": {"r²SCAN": [2.11, 1.12]}, "top_over_the_lowest_form_eV": {"r²SCAN": 2.71}}], "lowest_route_along_[-101]": {"hops_in_a_repeat": 42, "repeat_A": {"[-101]": 9.4, "[1-21]": 3.26}, "highest_hop": 4, "migration_barrier_eV": {"r²SCAN": 2.71, "PBEsol": 2.44, "RPBE": 2.25}}, "lowest_route_along_[1-21]": {"hops_in_a_repeat": 42, "repeat_A": {"[-101]": 9.4, "[1-21]": 3.26}, "highest_hop": 4, "migration_barrier_eV": {"r²SCAN": 2.71, "PBEsol": 2.44, "RPBE": 2.25}}}], "result": {"in the perfect crystal": {"migration_barrier_eV": {"r²SCAN": 1.78, "PBEsol": 1.73, "RPBE": 1.62}}, "along [-101]": {"migration_barrier_eV": {"r²SCAN": 2.71, "PBEsol": 2.44, "RPBE": 2.25}}, "along [1-21]": {"migration_barrier_eV": {"r²SCAN": 2.71, "PBEsol": 2.44, "RPBE": 2.25}}, "segregation_energy_eV_negative_if_bound": {"r²SCAN": -1.87, "PBEsol": -1.85, "RPBE": -1.55}, "easiest_top_over_the_lowest_state_in_the_perfect_crystal_eV": {"r²SCAN": 0.84, "PBEsol": 0.59, "RPBE": 0.7}, "easiest_direction_less_the_perfect_crystal_eV": {"r²SCAN": 0.93, "PBEsol": 0.7, "RPBE": 0.63}, "agreement": "The methods agree on the sign. In r²SCAN, PBEsol and RPBE the migration barrier is higher along the interface. They span 0.30 eV, or 32% of the largest.", "with_the_segregation_energy_counted": {"about": "That difference plus the segregation energy is the change in the activation energy of the flux that this defect carries, while it's dilute and in equilibrium with the perfect crystal. A strongly bound one soon fills its sites, and then gains less. Another defect may carry more.", "easiest_direction_less_the_perfect_crystal_eV": {"r²SCAN": -0.94, "PBEsol": -1.14, "RPBE": -0.92}, "agreement": "The methods agree on the sign. In r²SCAN, PBEsol and RPBE that flux has a lower activation energy along the interface. They span 0.22 eV, or 19% of the largest."}, "log10_rates": {"about": "The common logarithm of (kT/h) exp(−E/kT), per second, with that migration barrier as E. The prefactor is assumed, and entropies and correlation are left out, so it may be off by a few powers of ten. It's for a defect that is already there.", "at_100_C": {"easiest direction": {"r²SCAN": -23.7, "PBEsol": -20.1, "RPBE": -17.5, "spread": 6.2}, "perfect crystal": {"r²SCAN": -11.2, "PBEsol": -10.5, "RPBE": -9.0, "spread": 2.2}}, "at_400_C": {"easiest direction": {"r²SCAN": -7.1, "PBEsol": -5.1, "RPBE": -3.7, "spread": 3.4}, "perfect crystal": {"r²SCAN": -0.2, "PBEsol": 0.2, "RPBE": 1.0, "spread": 1.2}}}}, "structures": {"of": "Al in place of Si, with one Si vacancy, at the interface, relaxed in r²SCAN", "cell_A": [[9.3964, 3.255, 0.0], [-7.5171, 6.51, 0.0], [-0.1639, 0.9145, 26.5371]], "interface_at_z_A": 13.27, "symbols": "Co Co Co Co Co Co Co N N N N N N N N N N N N Ta Ta Ta Ta Ta Ta Ta Ta Ta Ta Ta Ta Si Si Si Si Si Si Si Si Si Si Si Si Si Si Co Co Co Co Co Co Co Co Co Co Co Co Co Co Co Co Co Co Co Co Co Co Co Co Co Co Co Co Ta Ta Ta Ta Ta Ta Ta Ta Ta Ta Ta Ta N N N N N N N N N N N N Ta Ta Ta Ta Ta Ta Ta Ta Ta Ta Ta Ta N N N N N N N N N N N N Ta Ta Ta Ta Ta Ta Ta Ta Ta Ta Ta Ta Si Si Si Si Si Si Si Si Si Si Si Si Si Si Si Si Si Si Si Si Si Si Si Si Si Si Si Si Si Si Si Si Si Si Si Si Si Si Si Si Si Si Si Si Si Si Si Si Si Si Si Si Si Si Al", "lowest_form_A": [[-0.28, 9.35, 25.7], [5.3, 6.03, 25.63], [-5.94, 5.94, 25.7], [-0.35, 2.76, 25.63], [-2.2, 6.02, 25.65], [3.42, 2.76, 26.13], [1.46, 6.03, 25.7], [3.73, 4.38, 21.62], [-0.01, 7.63, 21.68], [0.94, 4.9, 21.61], [1.87, 2.2, 21.62], [-2.83, 8.19, 21.63], [-1.88, 5.46, 21.58], [-0.97, 2.74, 21.58], [-4.71, 6.03, 21.6], [5.61, 6.57, 21.57], [6.53, 3.84, 21.6], [1.85, 9.8, 21.67], [2.8, 7.1, 21.67], [5.26, 4.99, 23.02], [1.55, 8.18, 23.33], [2.44, 5.46, 23.11], [3.42, 2.76, 23.17], [-1.25, 8.77, 23.11], [-0.32, 5.97, 23.08], [0.57, 3.22, 23.02], [-3.07, 6.56, 23.03], [-2.21, 3.84, 23.08], [8.09, 4.4, 23.07], [-5.94, 7.06, 23.11], [4.4, 7.66, 23.07], [1.67, 10.32, 25.23], [-2.22, 3.85, 25.54], [-4.14, 7.26, 25.21], [1.7, 3.81, 25.21], [-0.37, 7.23, 25.24], [5.19, 3.73, 25.2], [3.33, 7.01, 25.23], [7.32, 3.99, 0.1], [-3.95, 4.06, 0.1], [1.69, 0.74, 0.13], [-0.13, 4.01, 0.1], [-2.02, 7.27, 0.14], [3.58, 4.04, 0.13], [1.71, 7.27, 0.1], [1.69, 7.25, 2.37], [7.32, 4.0, 2.36], [-3.94, 4.0, 2.36], [1.65, 0.72, 2.39], [-0.19, 3.99, 2.36], [-2.03, 7.23, 2.41], [3.58, 4.03, 2.4], [3.55, 6.14, 5.49], [1.66, 9.38, 5.48], [-2.09, 2.89, 5.47], [-3.97, 6.13, 5.49], [1.69, 2.88, 5.48], [-0.2, 6.12, 5.5], [5.45, 2.88, 5.49], [5.41, 5.01, 8.59], [3.54, 8.24, 8.59], [-0.26, 1.79, 8.5], [-2.11, 5.03, 8.6], [3.58, 1.79, 8.57], [1.66, 5.02, 8.6], [-0.21, 8.25, 8.62], [7.18, 3.82, 11.84], [-3.91, 3.83, 11.82], [-5.82, 7.12, 11.37], [-0.22, 4.1, 11.92], [-2.05, 7.08, 11.86], [3.49, 3.95, 11.8], [1.61, 7.13, 11.89], [5.32, 4.94, 14.12], [1.57, 8.14, 14.4], [2.43, 5.46, 14.31], [3.43, 2.8, 14.32], [-1.21, 8.7, 14.37], [-0.33, 6.03, 14.29], [0.54, 3.32, 14.4], [-3.08, 6.62, 14.43], [-2.2, 3.92, 14.37], [8.13, 4.38, 14.32], [-5.94, 7.12, 14.26], [4.4, 7.66, 14.31], [3.75, 4.39, 15.75], [0.0, 7.63, 15.85], [0.91, 4.94, 15.82], [1.87, 2.23, 15.8], [-2.81, 8.22, 15.84], [-1.87, 5.5, 15.84], [-0.98, 2.77, 15.83], [-4.71, 6.03, 15.8], [5.61, 6.57, 15.76], [6.58, 3.87, 15.76], [1.88, 9.82, 15.8], [2.82, 7.08, 15.82], [5.31, 4.94, 17.21], [1.56, 8.19, 17.28], [2.5, 5.48, 17.25], [3.44, 2.77, 17.25], [-1.26, 8.74, 17.27], [-0.32, 6.02, 17.27], [0.61, 3.3, 17.26], [-3.14, 6.57, 17.27], [-2.21, 3.85, 17.25], [8.13, 4.39, 17.25], [-5.96, 7.11, 17.25], [4.37, 7.64, 17.24], [3.74, 4.39, 18.7], [-0.01, 7.65, 18.73], [0.93, 4.93, 18.71], [1.87, 2.22, 18.71], [-2.83, 8.2, 18.72], [-1.89, 5.48, 18.71], [-0.96, 2.76, 18.71], [-4.72, 6.02, 18.71], [5.62, 6.56, 18.69], [6.56, 3.85, 18.7], [1.87, 9.81, 18.72], [2.8, 7.1, 18.73], [5.3, 4.93, 20.14], [1.55, 8.18, 20.23], [2.49, 5.47, 20.18], [3.43, 2.76, 20.18], [-1.27, 8.72, 20.18], [-0.32, 6.01, 20.18], [0.61, 3.3, 20.16], [-3.15, 6.56, 20.16], [-2.21, 3.84, 20.15], [8.12, 4.38, 20.17], [-5.97, 7.1, 20.18], [4.36, 7.65, 20.17], [-5.82, 5.08, 1.6], [-0.19, 1.82, 1.58], [-2.05, 5.09, 1.59], [3.57, 1.82, 1.8], [1.69, 5.08, 1.6], [-0.18, 8.34, 1.6], [5.45, 5.09, 1.59], [1.66, 9.4, 3.19], [-2.07, 2.91, 3.17], [-3.95, 6.15, 3.19], [1.69, 2.91, 3.18], [-0.16, 6.14, 3.19], [5.46, 2.91, 3.19], [3.57, 6.19, 3.19], [-3.97, 3.97, 4.69], [-5.85, 7.22, 4.71], [-0.2, 3.97, 4.69], [-2.08, 7.22, 4.72], [3.57, 3.97, 4.71], [1.67, 7.22, 4.7], [7.31, 3.97, 4.69], [3.54, 8.3, 6.26], [-0.21, 1.8, 6.22], [-2.09, 5.05, 6.27], [3.56, 1.79, 6.26], [1.68, 5.04, 6.28], [-0.2, 8.29, 6.29], [5.43, 5.05, 6.26], [-2.13, 2.88, 7.78], [-3.97, 6.11, 7.79], [1.66, 2.87, 7.78], [-0.22, 6.1, 7.8], [5.46, 2.85, 7.79], [3.53, 6.08, 7.79], [1.65, 9.35, 7.79], [-3.96, 3.92, 9.39], [-5.87, 7.21, 9.16], [-0.24, 3.96, 9.39], [-2.08, 7.17, 9.42], [3.51, 3.94, 9.39], [1.64, 7.16, 9.42], [7.29, 3.9, 9.38], [3.56, 1.7, 10.82], [1.6, 5.02, 10.89], [-0.22, 8.17, 10.93], [5.41, 4.96, 10.85], [3.51, 8.2, 10.85], [-2.03, 2.71, 12.22], [-4.12, 6.05, 12.25], [1.68, 2.68, 12.25], [-2.07, 5.02, 10.9], [5.26, 2.79, 12.2], [3.59, 6.12, 12.18], [1.74, 9.44, 12.26], [-0.23, 1.78, 10.82]], "top_of_the_easiest_route_A": [[-0.28, 9.35, 25.7], [5.3, 6.03, 25.63], [-5.94, 5.94, 25.7], [-0.35, 2.76, 25.63], [-2.2, 6.02, 25.65], [3.42, 2.76, 26.13], [1.46, 6.03, 25.7], [3.73, 4.38, 21.62], [-0.01, 7.63, 21.68], [0.94, 4.9, 21.61], [1.87, 2.2, 21.62], [-2.83, 8.19, 21.63], [-1.88, 5.46, 21.58], [-0.97, 2.74, 21.58], [-4.71, 6.03, 21.6], [5.61, 6.57, 21.57], [6.53, 3.84, 21.6], [1.85, 9.8, 21.67], [2.8, 7.1, 21.67], [5.26, 4.99, 23.02], [1.55, 8.18, 23.33], [2.44, 5.46, 23.11], [3.42, 2.76, 23.17], [-1.25, 8.77, 23.11], [-0.32, 5.97, 23.08], [0.57, 3.22, 23.02], [-3.07, 6.56, 23.03], [-2.21, 3.84, 23.08], [8.09, 4.4, 23.07], [-5.94, 7.06, 23.11], [4.4, 7.66, 23.07], [1.67, 10.32, 25.23], [-2.22, 3.85, 25.54], [-4.14, 7.26, 25.21], [1.7, 3.81, 25.21], [-0.37, 7.23, 25.24], [5.19, 3.73, 25.2], [3.33, 7.01, 25.23], [7.32, 3.99, 0.1], [-3.95, 4.06, 0.1], [1.69, 0.74, 0.13], [-0.13, 4.01, 0.1], [-2.02, 7.27, 0.14], [3.58, 4.04, 0.13], [1.71, 7.27, 0.1], [1.72, 7.28, 2.35], [7.35, 4.03, 2.34], [-3.92, 4.03, 2.34], [1.69, 0.75, 2.38], [-0.16, 4.01, 2.35], [-2.0, 7.26, 2.39], [3.6, 4.06, 2.38], [3.62, 6.19, 5.46], [1.74, 9.46, 5.42], [-2.02, 2.97, 5.43], [-3.89, 6.2, 5.45], [1.73, 2.94, 5.48], [-0.13, 6.18, 5.45], [5.5, 2.94, 5.41], [5.58, 5.09, 8.47], [3.71, 8.3, 8.46], [-0.26, 1.85, 8.54], [-1.97, 5.2, 8.59], [3.62, 1.88, 8.54], [1.76, 5.09, 8.57], [-0.12, 8.41, 8.43], [7.3, 3.9, 12.08], [-3.67, 4.06, 11.93], [-5.85, 7.34, 11.3], [-0.13, 4.26, 11.91], [-2.19, 7.18, 12.03], [3.56, 4.07, 11.82], [1.99, 7.33, 11.61], [5.32, 4.93, 14.14], [1.53, 8.13, 14.34], [2.43, 5.45, 14.26], [3.44, 2.77, 14.29], [-1.21, 8.67, 14.38], [-0.4, 5.98, 14.43], [0.54, 3.31, 14.42], [-3.12, 6.56, 14.46], [-2.22, 3.9, 14.45], [8.14, 4.37, 14.4], [-5.96, 7.13, 14.3], [4.36, 7.67, 14.33], [3.74, 4.38, 15.72], [-0.01, 7.62, 15.87], [0.91, 4.91, 15.85], [1.86, 2.22, 15.8], [-2.83, 8.19, 15.84], [-1.91, 5.48, 15.92], [-0.99, 2.75, 15.87], [-4.73, 6.02, 15.83], [5.58, 6.56, 15.79], [6.55, 3.84, 15.78], [1.87, 9.79, 15.82], [2.79, 7.07, 15.79], [5.29, 4.92, 17.21], [1.55, 8.17, 17.28], [2.48, 5.46, 17.24], [3.43, 2.76, 17.25], [-1.27, 8.73, 17.27], [-0.33, 6.01, 17.3], [0.61, 3.29, 17.28], [-3.16, 6.56, 17.3], [-2.23, 3.83, 17.29], [8.12, 4.38, 17.27], [-5.98, 7.09, 17.26], [4.35, 7.63, 17.25], [3.73, 4.38, 18.7], [-0.01, 7.64, 18.74], [0.93, 4.92, 18.72], [1.86, 2.21, 18.72], [-2.84, 8.19, 18.73], [-1.9, 5.47, 18.74], [-0.97, 2.75, 18.73], [-4.73, 6.01, 18.72], [5.6, 6.55, 18.7], [6.55, 3.84, 18.71], [1.86, 9.8, 18.73], [2.79, 7.09, 18.73], [5.3, 4.92, 20.15], [1.55, 8.18, 20.23], [2.49, 5.47, 20.18], [3.42, 2.76, 20.18], [-1.27, 8.72, 20.19], [-0.32, 6.01, 20.19], [0.61, 3.29, 20.16], [-3.15, 6.56, 20.17], [-2.22, 3.84, 20.16], [8.12, 4.37, 20.18], [-5.98, 7.09, 20.18], [4.36, 7.64, 20.17], [-5.8, 5.1, 1.58], [-0.16, 1.85, 1.57], [-2.03, 5.11, 1.58], [3.6, 1.86, 1.79], [1.71, 5.11, 1.58], [-0.15, 8.37, 1.59], [5.47, 5.12, 1.57], [1.7, 9.44, 3.14], [-2.04, 2.94, 3.14], [-3.91, 6.19, 3.16], [1.72, 2.94, 3.17], [-0.13, 6.17, 3.16], [5.49, 2.95, 3.13], [3.6, 6.22, 3.16], [-3.91, 4.03, 4.66], [-5.78, 7.28, 4.68], [-0.14, 4.03, 4.67], [-2.01, 7.27, 4.69], [3.6, 4.03, 4.69], [1.74, 7.28, 4.67], [7.37, 4.05, 4.65], [3.62, 8.36, 6.18], [-0.16, 1.86, 6.21], [-2.0, 5.13, 6.24], [3.62, 1.86, 6.22], [1.74, 5.11, 6.24], [-0.14, 8.37, 6.16], [5.5, 5.11, 6.18], [-2.02, 3.05, 7.73], [-3.84, 6.23, 7.74], [1.69, 2.93, 7.77], [-0.1, 6.22, 7.76], [5.48, 2.94, 7.71], [3.66, 6.14, 7.76], [1.8, 9.42, 7.7], [-3.8, 4.01, 9.35], [-5.81, 7.26, 9.1], [-0.14, 4.06, 9.37], [-1.98, 7.37, 9.38], [1.78, 7.3, 9.3], [7.45, 2.84, 10.27], [-0.2, 1.91, 10.8], [-1.96, 5.22, 10.83], [3.61, 1.87, 10.79], [3.67, 4.05, 9.35], [-0.01, 6.68, 12.07], [3.74, 8.37, 10.7], [-1.84, 2.79, 12.3], [-4.25, 6.26, 12.28], [1.71, 2.86, 12.22], [1.76, 5.16, 10.83], [5.35, 2.89, 12.18], [3.79, 6.24, 12.15], [1.88, 9.54, 12.26], [5.62, 5.09, 10.82]]}, "notes_on_the_results": {"doubts": ["For Al in place of Si, with one Si vacancy, in the perfect crystal: the final single point at its highest point in any direction is magnetic, which lowers it by 0.07 eV in r²SCAN, and it wasn't relaxed in that state."]}, "run_times": ["search for forms and paths on the learned potential PET-MAD, 2 runs (95 to 188 atoms): 27 to 25,925 s each on 16 vCPUs (AMD EPYC 9755).", "r²SCAN relaxations of forms, paths and saddles in the DFT code, 34 runs (95 to 188 atoms): 13 to 276 s each on one H100.", "force constants on the learned potential PET-MAD, from which DFT's optimiser starts, 29 runs (95 to 188 atoms): 38 to 988 s each on 8 vCPUs (AMD EPYC, AMD EPYC 9755).", "search for forms and paths on the learned potential PET-MAD, 20 runs (95 to 188 atoms): 1 to 1,928 s each on 8 vCPUs (AMD EPYC, AMD EPYC 9755, Intel Xeon).", "r²SCAN single point, with a search for lower electronic states, in the DFT code, 13 runs (95 to 188 atoms): 35 to 96 s each on one H100.", "PBEsol stresses of the perfect crystal, for its lattice, in the DFT code (3 atoms): 6 s on 16 vCPUs (AMD EPYC).", "PBEsol single point, with a search for lower electronic states, in the DFT code, 4 runs (188 atoms): 32 to 68 s each on one H100.", "RPBE stresses of the perfect crystal, for its lattice, in the DFT code (3 atoms): 6 s on 16 vCPUs (AMD EPYC).", "RPBE single point, with a search for lower electronic states, in the DFT code, 4 runs (188 atoms): 34 to 46 s each on one H100.", "r²SCAN single point, with a search for lower electronic states, in the DFT code (189 atoms): 73 s on one H200.", "PBEsol single point, with a search for lower electronic states, in the DFT code (189 atoms): 31 s on one H200.", "RPBE single point, with a search for lower electronic states, in the DFT code (189 atoms): 32 s on one H200.", "r²SCAN relaxations of forms, paths and saddles in the DFT code, 5 runs (95 atoms): 227 to 1,019 s each on 8 vCPUs (AMD EPYC, AMD EPYC 9755, Intel Xeon Platinum 8259CL).", "r²SCAN single point, with a search for lower electronic states, in the DFT code, 5 runs (95 to 96 atoms): 340 to 644 s each on 8 vCPUs (AMD EPYC, AMD EPYC 9755).", "r²SCAN single point, with a search for lower electronic states, in the DFT code, in which at least one calculation stopped for want of memory, 2 runs (95 atoms): 869 to 1,014 s each on 8 vCPUs (AMD EPYC 9755).", "PBEsol single point, with a search for lower electronic states, in the DFT code, 4 runs (95 to 96 atoms): 219 to 385 s each on 8 vCPUs (AMD EPYC, AMD EPYC 9755).", "RPBE single point, with a search for lower electronic states, in the DFT code, 4 runs (95 to 96 atoms): 174 to 611 s each on 8 vCPUs (AMD EPYC, AMD EPYC 9755)."]}